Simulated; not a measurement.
{"formula": "SrCu5P3", "space_group": "Cmcm", "property": "orbital make-up of the electronic states", "method": {"name": "r²SCAN, with Löwdin's projections of the states", "program": "our DFT code", "known_error": "In our tests on 61 crystals, our DFT code and VASP agreed within 0.05 eV on a centre and 1 point on a share nine times in ten, but another choice of orbitals often changes a share by 10 to 60% of itself, and typically moves a centre by 0.1 eV, or by 0.3 for an early metal's d and 0.7 for a metal's p."}, "notes": ["Our DFT code projects the states on free atoms' orbitals, made orthogonal by Löwdin's method, and our own script averages over energy, so counts and shares are approximate.", "A shell's centre is the mean energy of the middle 80% of its filled states, over all its element's atoms, and its marks are the means around their 10% and 90% points. Its count includes its share of the bonds, so a formally empty shell has one too.", "Energies are from the Fermi level, and states are counted down to −12 eV, or −17 for P 3p. A shell may have gaps between its marks, so its centre is a mean and needn't be a level. Weight in a distant band can pull a mark far out, and the centre too.", "Densities of states are of both spins, and are converged to about 5%, except beside narrow peaks and in dips. Those at the Fermi level are averaged over about 0.1 eV, so beside a steep edge they take in its tail.", "The rest of the states lies in shells that aren't named, such as most elements' outer s, or in no orbital, as between the atoms. Most metals' empty p shells aren't projected on, so their neighbours' counts and shares take in part of that weight.", "The empty d shell of Sr is projected on for the shares, and not for the counts.", "The d shell of Sr is wide enough to take in part of the neighbours' states, so its weight at the Fermi level can be too high."], "values": {"filled_shells": {"Cu 3d": {"electrons_per_atom": 9.7, "centre_eV": -3.48, "lower_mark_eV": -5.0, "upper_mark_eV": -2.1}, "P 3p": {"electrons_per_atom": 4.3, "centre_eV": -4.07, "lower_mark_eV": -6.8, "upper_mark_eV": -0.7}}, "states_at_the_fermi_level_per_eV_per_atom": 0.35, "mean_states_per_eV_per_atom_in_ranges_from_the_fermi_level": {"−1.5 to 0 eV": 0.42, "−0.3 to 0 eV": 0.35, "0 to 0.3 eV": 0.3, "0 to 1.5 eV": 0.15}, "shares_at_the_fermi_level_percent": {"P 3p": 50, "Cu 3d": 30, "Sr 4d": 5, "the rest": 14}, "states_at_the_fermi_level_per_eV_per_atom_of_its_element": {"Sr 4d": 0.16, "Cu 3d": 0.19, "P 3p": 0.52}}, "structure": {"cell": {"a": 3.797, "b": 12.123, "c": 11.791}, "sites": [["Sr", "4c", 0, 0.1629, 0.25], ["Cu", "4a", 0, 0, 0], ["Cu", "8f", 0, 0.1926, 0.5646], ["Cu", "8f", 0, 0.4456, 0.1457], ["P", "4c", 0, 0.8802, 0.25], ["P", "8f", 0, 0.3803, 0.5459]], "relaxed_in": "r²SCAN", "starting_structure": "a calculated one from the Alexandria database"}, "ground_state": {"method": "r²SCAN", "program": "our DFT code", "energy_above_hull_meV_per_atom": 0, "magnetic_order": "none"}, "notes_on_the_results": {"notes": ["Within 1.5 eV of the Fermi level the density of states, per eV and atom and averaged over about 0.1 eV, is highest (0.55) at −0.70 eV. Within 1.5 eV of the Fermi level it is lowest (0.003) at +1.25 eV."]}, "run_times": {"this_property": ["Our DFT code, r²SCAN single point with density of states, 2 runs (18 atoms, 300 k-points, 1,944-point k-mesh for the density of states): 60 to 73 s each on 16 vCPUs (AMD EPYC).", "Of these, the runs added for the analysis of the shells (methods run: r²SCAN) used 19 vCPU-minutes.", "Of these, the runs added for the analysis of the Fermi level (methods run: r²SCAN) used 16 vCPU-minutes.", "A calculation may also rest on runs that weren't added for it."]}}